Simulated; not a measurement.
{"formula": "RbVBr3", "space_group": "P6_3/mmc", "property": "altermagnetism and spin splitting", "method": {"name": "r²SCAN+U+rVV10 (U = 1 eV on V)", "program": "dft", "known_error": "Its classing of a given order agreed with a second analysis for all 137 antiferromagnets in our tests, so it is as sure as the calculated order and structure."}, "notes": ["These values belong to the calculated collinear order, which may well not be the real one, and another order would have others.", "The remaining notes are on the crystal's structure and ground state.", "In our tests on five chlorides and bromides, the gap in r²SCAN with a U was up to 1.5 eV too narrow.", "r²SCAN+U+rVV10 can choose the wrong magnetic order, or give one to a crystal that really has none."], "structure": {"cell": {"a": 7.388, "c": 6.256}, "sites": [["Rb", "2c", "1/3", "2/3", 0.25], ["V", "2a", 0, 0, 0], ["Br", "6h", 0.8343, 0.6686, 0.25]], "relaxed_in": "r²SCAN+U+rVV10 (U = 1 eV on V)", "starting_structure": "a measured one from the Crystallography Open Database"}, "values": {"is_altermagnet": false, "largest_spin_moment_within_a_sphere_μB": 2.53, "best_other_order_less_best_altermagnet_meV_per_magnetic_atom": -0.9}, "measured": ["Measured: ordered moment 1.5 μB (hexagonal, for V, extrapolated to 0 K).", "Measured: ordered moment 1.53 μB (for V, neutron diffraction)."], "ground_state": {"method": "r²SCAN+U+rVV10", "program": "dft", "energy_above_hull_meV_per_atom": 0, "magnetic_order": "antiferromagnetic"}, "notes_on_the_results": {"notes": ["In the calculated order, spins are opposed in all of the V–V pairs at 3.13 Å. The real crystal's pattern can be another.", "It isn't an altermagnet, since a translation takes one spin's atoms to the other's, which makes the two spins' bands the same at every k-point. Of the orders that were searched, the best altermagnet lies 0.9 meV per V higher. That compares the best order of each sort on the structure and k-points of the search's rougher runs, and so leaves out what each gains by relaxing. The two oppose about the same shares of the near pairs of spins, so a list of orders by those shares may show them as one."]}}